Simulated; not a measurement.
{"fragment": "Mo(HCl)(NH)Cl3", "formula": "MoH2NCl4", "face": "β-Mo₂N(001)", "about": "Part of a network of reactions for the thermal atomic layer deposition of Mo2N on itself. The slab was cut from the crystal at rev-vdW-DF2's lattice (a = 4.244, c = 7.987 Å), and is 10.3 Å thick, with its lowest 67% of atoms held and Mo and N outermost. In rev-vdW-DF2 it had the lowest surface energy of 12 endings with the film's own formula, of 8 low-index faces that aren't polar, each in its smallest cell. In rev-vdW-DF2's tests of this slab with Cl, CO and an adatom, a finer k-mesh than the energies' moved an energy of adsorption by up to 0.03 eV (1.3%), a wider cell (where the site was the same) by 0.01 eV (0.4%), and more held layers by 0.01 eV (0.6%), where the percentages are of those energies' mean size. In rev-vdW-DF2 3.5% of the bulk crystal's phonon modes are imaginary, down to 125i cm⁻¹, so it may distort, though this slab didn't. By that functional's static energies this ending would take up more N wherever the film is stable, so a lone fragment here binds to a face that would probably be partly covered. Vibrations are taken on a rigid slab, so by the reduced mass the stretch of a bond to one of its N, other than H's, can be a quarter or more too low. The film is taken to be this form of the crystal, though it may grow in another, or be amorphous.", "method": "Plane-wave PAW DFT. rev-vdW-DF2 made the structures and vibrations, from starts that learned potentials proposed, and r²SCAN+rVV10, optB88-vdW and RPBE are single points on those structures. optB88-vdW is close kin to rev-vdW-DF2, so their agreement shows little, and RPBE has no dispersion, so it binds large fragments too weakly. A star marks what is adsorbed. Each fragment is alone in its cell on a clean face, where a film that grows is crowded and rough. Energies are electronic, with no zero-point energy unless they say so. The slab is Mo72N36, with its lowest 72 atoms held, in a cell of 1.08 nm² by 27.5 Å, with a dipole correction. Its k-mesh is 2×2 shifted for structures and 3×3 shifted for energies, which are extrapolated from a Gaussian smearing of 0.2 eV. Each energy had a search for lower electronic states. rev-vdW-DF2's also tested for a magnet, and the other methods have spin only where it found one. Free molecules and solids were relaxed in rev-vdW-DF2 too, in cells and meshes of their own, and each method has one cutoff for them and the slab. Atoms count as bonded within 1.22 times the sum of their covalent radii plus 0.1 Å, and hollows of different stacking aren't told apart. Wavenumbers are with the slab held still, so by the reduced mass the stretch of a bond to one of its atoms is too low, by up to about half where that atom is much the lighter.", "search": "The learned potential PET-MAD relaxed 112 starts, which were made by docking it at random sites. It then tried 96 changes to the lowest. Another learned potential relaxed 144 more starts. DFT relaxed 3 of the proposed structures.", "known_errors": ["Against 9 binding energies of H, O and small molecules on Ru, Rh and Ir, derived from measurements, the mean absolute error was 0.33 eV (29% of the mean size) in rev-vdW-DF2, 0.49 (43%) in r²SCAN+rVV10, 0.33 (29%) in optB88-vdW and 0.29 (25%) in RPBE. In rev-vdW-DF2, all of them were too strong. RPBE's error is mostly that of NH₃ and two alkanes, which it binds too weakly or not at all. In rev-vdW-DF2, 7 differences between them of over 0.2 eV (0.61 on average) were 25% off, and 100% had the right sign. So rev-vdW-DF2 missed our pass mark (0.2 eV and 25%, with differences under 50% off and 85% right in sign). Trends between faces are barely tested. No measured case had a halogen, a precursor or a large ligand, or was on Mo or a compound.", "In all 26 whole reactions that were checked against tabulated enthalpies (of metal halides, carbonyls and RuO₄), all four methods put the way from the gaseous precursor to the film too far uphill, by a mean 1.6 to 1.9 eV a molecule (47% to 57% of the mean size). Their spread doesn't show this error, and how it's shared among the steps is unknown.", "A random 75 early fragments were searched again, about three times as hard and from another seed. In rev-vdW-DF2 that found a state over 0.1 eV lower (3% of a mean formation energy) in 6 of them, by at most 0.8 eV. The larger ones among them had had about 50 to 65 starts on PET-MAD, where later ones have 112."], "first_starts_that_became_something_else_on_PET-MAD": {"Mo(NH)Cl3* + Cl* + H*": 23, "Mo(NH)Cl4* + H*": 23, "Mo(NH)Cl2* + 2 Cl* + H*": 18, "Mo(NH)Cl3* + HCl*": 7, "others": 15}, "formation_energy_eV": {"reaction": "Mo(solid) + 4 HCl(g) + NH3(g) → Mo(HCl)(NH)Cl3* + 2.5 H2(g)", "rev-vdW-DF2": -5.88, "r²SCAN+rVV10": -6.39, "optB88-vdW": -6.18, "RPBE": -3.63, "range": "2.76 eV, 50% of their mean size (0.51 eV without RPBE)", "signs": "agree"}, "in_rev-vdW-DF2": {"bonded": "Mo to 4 Mo; Cl to 1 Mo (×3); N to 1 Mo", "bonds_to_the_slab_Å": {"Mo1–Mo(s)": [2.83, 2.88, 2.89, 3.01], "Cl4–Mo(s)": [2.46], "Cl5–Mo(s)": [2.48], "Cl6–Mo(s)": [2.47], "N7–Mo(s)": [2.01]}, "own_bonds_Å": {"Mo1–Cl2": 2.73, "Cl2–H3": 1.3, "Mo1–Cl4": 2.46, "Mo1–Cl5": 2.48, "Mo1–Cl6": 2.5, "Mo1–N7": 1.88, "N7–H8": 1.03}, "bader_charge_e": -1.24, "bader_charges_e": {"Mo1": 1.19, "Cl2": -0.26, "H3": 0.31, "Cl4": -0.57, "Cl5": -0.59, "Cl6": -0.59, "N7": -1.1, "H8": 0.37}, "work_function_eV": {"clean": 4.15, "with_it": 3.77}, "d_band_centre_of_the_bonded_atoms_when_clean_eV": -0.3, "largest_move_of_a_slab_atom_Å": 0.14, "wavenumbers_cm-1": "57 60 91 96 103 114 147 151 187 195 200 214 220 246 253 270 283 383 498 517 688 797 2721 3357", "poses_and_their_eV_above_it_on_the_structures_mesh": [["Mo to 4 Mo; Cl to 1 Mo (×3); N to 1 Mo", 0.0], ["Mo to 4 Mo; Cl to 1 Mo (×3); N to 1 Mo", 0.19], ["Mo to 4 Mo and 1 N; Cl to 1 Mo (×3); N to 1 Mo", 0.95]], "structure_Å": "Mo1 0.00 0.00 1.81; Cl2 0.18 0.15 4.53; H3 1.03 -0.84 4.56; Cl4 -1.79 1.64 2.22; Cl5 1.64 -1.81 2.23; Cl6 -1.75 -1.74 2.23; N7 1.34 1.32 1.78; H8 1.85 1.83 2.52; Mo(s) -1.57 -1.56 -0.23; Mo(s) 1.41 1.39 -0.22; Mo(s) -1.53 1.36 -0.21; Mo(s) 1.36 -1.55 -0.22"}, "run_times": ["a search for a fragment's poses with the learned potential PET-MAD (116 atoms): 1,137 s on 16 vCPUs (AMD EPYC).", "relaxations with a learned potential, and not DFT (116 atoms): 32 s on one shared H100.", "rev-vdW-DF2 relaxation of a slab, 4 runs (108 to 116 atoms): 56 to 689 s each on 16 vCPUs (AMD EPYC, Intel Xeon).", "rev-vdW-DF2 single point on a slab, with a search for lower electronic states, 3 runs (108 to 116 atoms): 31 to 1,487 s each on 16 vCPUs (AMD EPYC, Intel Xeon).", "r²SCAN+rVV10 single point on a slab, with a search for lower electronic states, 2 runs (108 to 116 atoms): 227 to 440 s each on 16 vCPUs (AMD EPYC, Intel Xeon).", "optB88-vdW single point on a slab, with a search for lower electronic states, 2 runs (108 to 116 atoms): 95 to 178 s each on 16 vCPUs (Intel Xeon).", "RPBE single point on a slab, with a search for lower electronic states, 2 runs (108 to 116 atoms): 65 to 122 s each on 16 vCPUs (AMD EPYC, Intel Xeon).", "rev-vdW-DF2 force constants of an adsorbate by finite differences in the DFT code, 2 runs (116 atoms): 574 to 1,038 s each on 16 vCPUs (AMD EPYC, Intel Xeon)."]}